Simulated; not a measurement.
{"material": "amorphous SiO₂/largely crystalline HfO₂ with an oxide layer of 75% Sr and 25% Lu", "family": "dipole layers between amorphous silica and largely crystalline hafnia", "design": {"dopant": "Sr", "codopant": "Lu", "share": 25}, "added_cations_1e14_per_cm2": {"Lu": 1.81, "Sr": 5.44}, "method": "Learned potentials made this structure. NEP89 quenched the two films, and PET-MAD relaxed them, and then, with every mass set to 25 u, melted the middle of the stack at 5000 K, held it at 3200 K for 4.5 ps, cooled it to 1400 K in 9 ps and then to 100 K, and relaxed it. r²SCAN at 500 eV (PAW, Γ point, dipole correction) then relaxed it for up to 12 steps, towards 0.12 eV/Å. Atoms tagged 0 stayed where the potentials put them, and those tagged 2 moved as one body. The undoped stacks' and crystalline oxides' values were calculated beforehand in the DFT code, with the same PAW files. A threshold shift is the vacuum step of a blank, which is the same stack with a layer of HfO₂, less this stack's.", "check_against_measurements": "This method missed its check: for six elements, differences between mean shifts were 0.32 V off, where 0.25 was allowed and predicting no change gives 0.44. That supports a large change's direction, and not its size. The other quantities are unchecked. No measured shift was compared for Lu. Measured with Sr alone, in other stacks: the most negative of five caps of unknown dose (Kirsch et al., Applied Physics Letters, 2008), whose shifts were 0.25 to 0.6 V in size (Sivasubramani et al., VLSI Symposium 2007).", "limits": "There is no silicon channel, gate metal or fixed charge, and the layer was put at the interface by hand. The potentials have no explicit long-range electrostatics. PET-MAD's energies favour large dipoles more than r²SCAN's do, so it probably exaggerates differences between layers. The slab's free faces can set its gap. The melt's height is fixed by an assumed volume for each oxide, which the added thickness mostly repeats.", "note": "This is one small glass. Its step scatters from glass to glass by 0.6 to 1.2 V, depending on the layer, so only the mean of many is a prediction. A state's shares are as the DFT code divides it among the atoms, and another division would give other shares.", "zero_of_the_shifts": "The blank only adds HfO₂ to HfO₂, which should shift nothing, yet its vacuum step lies 0.26 ± 0.05 V from that of the stack with no layer, for an unknown cause. So the zero of these shifts is unsure by about that much, and those from the blank were mostly more negative than the measured ones.", "threshold_shift_of_all_cells_V": {"mean": -1.041, "standard_error": 0.085, "cells": 128, "mean_from_the_stack_with_no_layer": -0.776}, "r2SCAN": {"vacuum_step_hafnia_less_silica_eV": 0.255, "slab_gap_eV": 3.895, "highest_filled_state_shares": {"O": 0.95, "Si": 0.0, "Hf": 0.05, "Sr": 0.0, "Lu": 0.0}, "lowest_empty_state_shares": {"O": 0.68, "Si": 0.22, "Hf": 0.01, "Sr": 0.06, "Lu": 0.03}, "threshold_shift_V": -1.224, "largest_force_left_eV_per_angstrom": 0.118, "dopants": {"Lu": {"effective_coordination_number": 5.26, "oxygen_bond_angstrom": 2.194, "share_of_its_oxygens_on_Si": 0.64, "share_of_its_oxygens_on_Hf": 0.36}, "Sr": {"effective_coordination_number": 5.28, "oxygen_bond_angstrom": 2.551, "share_of_its_oxygens_on_Si": 0.33, "share_of_its_oxygens_on_Hf": 0.7}}, "Si_O_Si_bridges": 44, "oxygens_on_one_Si": 8, "O_O_bonds": 0}, "structure_from_the_learned_potentials": {"cell_angstrom": [10.5, 10.5, 29.0], "elements": "O O O Si O O Si O O Si Si Si O O Si Si O Si O Si O Si Si Si O O Si O Si O O O Si Si O O Si O O Si O O Si O O O O O O O O O O Si O Si Si O O Si O O O O O O O O Si O O O O Hf Hf O O O O O O O O Hf Hf O O Hf O O O Hf O O O O Hf Hf O O O O Hf O Hf O O O Hf O Hf Hf O O O O O Hf Hf Hf O O O Hf Hf O O Hf O Hf O O O Hf O Hf O O O O Hf O Hf O O O O O Sr Sr Lu O O Sr Sr O O Lu Sr Sr O", "tags": "01101111001111000100001000001101110101111011110100001100111001111000101021211221222121121211111111222211122221221211122112212211122222112112221111111111111111111", "positions_angstrom": [[9.99, 1.163, 5.337], [6.721, 1.082, 10.897], [5.406, 9.494, 10.388], [6.334, 0.602, 7.127], [10.219, 8.254, 9.356], [7.086, 5.183, 12.287], [7.001, 3.61, 11.713], [10.433, 8.748, 11.934], [8.33, 4.993, 7.83], [7.31, 4.896, 9.094], [0.078, 1.931, 9.323], [4.288, 8.533, 9.775], [8.204, 9.469, 10.566], [0.221, 3.177, 10.35], [10.016, 8.405, 7.718], [2.273, 7.023, 6.947], [2.165, 5.665, 6.049], [7.224, 6.561, 11.431], [5.89, 4.426, 8.413], [10.462, 2.546, 6.126], [2.137, 4.033, 8.118], [7.879, 7.685, 5.904], [3.954, 4.202, 11.643], [8.198, 4.75, 6.213], [9.816, 9.944, 7.217], [5.176, 10.099, 6.575], [4.969, 8.501, 6.797], [7.59, 0.715, 6.108], [5.805, 8.577, 13.363], [6.947, 6.274, 9.857], [8.616, 7.689, 7.341], [5.353, 3.346, 11.79], [0.981, 4.098, 11.475], [9.391, 8.414, 10.791], [2.608, 6.528, 8.472], [7.642, 3.764, 10.209], [9.007, 10.452, 5.892], [3.363, 5.7, 15.128], [3.827, 4.669, 10.092], [7.791, 0.366, 9.86], [2.167, 10.155, 11.996], [3.49, 7.952, 6.352], [3.433, 6.498, 13.74], [8.778, 7.025, 11.409], [9.156, 1.201, 9.672], [5.435, 10.161, 12.817], [8.546, 9.016, 5.14], [0.101, 4.398, 12.759], [6.987, 0.029, 8.492], [0.841, 7.789, 6.996], [8.214, 6.169, 5.37], [1.482, 3.083, 5.765], [3.809, 7.404, 10.766], [5.339, 0.288, 11.299], [6.249, 7.796, 6.059], [5.566, 3.624, 7.014], [2.507, 5.137, 9.289], [6.32, 7.673, 12.106], [1.402, 1.048, 9.723], [2.477, 4.132, 6.534], [10.492, 2.224, 7.709], [7.861, 2.725, 12.702], [3.986, 1.104, 10.866], [2.896, 9.476, 9.623], [4.452, 7.806, 13.901], [5.664, 2.043, 7.327], [4.088, 3.887, 6.386], [4.992, 8.235, 8.386], [2.564, 0.308, 10.582], [6.736, 4.058, 5.966], [1.392, 5.413, 10.49], [9.41, 3.754, 5.783], [3.559, 0.511, 21.846], [1.488, 0.348, 19.113], [2.146, 5.768, 22.331], [10.019, 1.557, 14.967], [9.954, 3.806, 16.349], [8.767, 2.269, 23.811], [8.769, 9.265, 23.812], [1.35, 1.065, 17.212], [1.031, 0.518, 22.046], [6.282, 4.02, 22.046], [0.709, 9.269, 23.858], [6.173, 6.158, 18.603], [10.063, 0.518, 23.438], [10.102, 3.074, 18.916], [2.693, 9.358, 17.983], [2.147, 9.268, 22.331], [7.518, 5.84, 20.254], [8.768, 5.77, 23.813], [10.04, 0.491, 19.105], [8.56, 4.084, 19.704], [6.009, 0.903, 18.584], [7.52, 2.356, 20.228], [10.039, 5.549, 19.445], [2.16, 9.275, 20.308], [3.13, 7.635, 19.589], [6.272, 2.058, 16.79], [8.81, 7.512, 21.854], [3.517, 9.266, 23.804], [8.811, 0.514, 21.855], [0.708, 2.269, 23.859], [9.014, 5.523, 16.783], [7.833, 9.17, 20.045], [3.723, 5.048, 17.06], [6.283, 0.52, 22.046], [3.557, 4.015, 21.848], [1.029, 4.018, 22.043], [4.81, 7.518, 23.433], [0.084, 8.328, 18.678], [7.399, 9.269, 22.339], [2.145, 2.269, 22.331], [2.124, 4.077, 17.785], [5.956, 2.268, 23.859], [7.376, 2.87, 15.33], [2.731, 6.816, 17.734], [7.56, 4.406, 18.003], [4.81, 0.517, 23.431], [10.063, 4.018, 23.437], [10.066, 1.921, 17.023], [2.104, 2.218, 20.044], [1.032, 7.517, 22.045], [6.284, 7.52, 22.048], [1.276, 4.154, 19.462], [4.81, 4.018, 23.432], [5.957, 5.768, 23.86], [5.508, 6.275, 16.754], [7.988, 0.558, 19.35], [5.056, 7.756, 19.183], [7.397, 2.269, 22.338], [3.515, 2.266, 23.802], [3.517, 5.769, 23.803], [0.71, 5.767, 23.858], [10.062, 7.517, 23.437], [2.033, 6.996, 13.135], [9.089, 7.493, 19.64], [3.559, 7.514, 21.846], [8.234, 1.143, 17.376], [8.062, 7.064, 17.968], [8.808, 4.016, 21.855], [7.398, 5.769, 22.34], [5.957, 9.27, 23.859], [1.254, 8.073, 17.065], [1.013, 8.934, 15.335], [0.096, 6.579, 16.377], [2.487, 3.482, 11.928], [8.433, 5.546, 14.93], [4.726, 4.846, 18.918], [7.559, 0.62, 14.188], [6.05, 4.91, 14.751], [1.889, 8.064, 11.345], [2.205, 5.843, 20.222], [6.94, 8.752, 14.442], [10.184, 7.223, 14.004], [1.675, 0.458, 14.539], [5.652, 0.606, 15.744], [4.171, 5.392, 12.739], [9.231, 3.511, 14.264], [4.75, 2.646, 19.975], [5.138, 9.215, 17.097], [4.815, 3.426, 16.519]]}, "structure_after_r2SCAN": {"cell_angstrom": [10.5, 10.5, 29.0], "elements": "O O O Si O O Si O O Si Si Si O O Si Si O Si O Si O Si Si Si O O Si O Si O O O Si Si O O Si O O Si O O Si O O O O O O O O O O Si O Si Si O O Si O O O O O O O O Si O O O O Hf Hf O O O O O O O O Hf Hf O O Hf O O O Hf O O O O Hf Hf O O O O Hf O Hf O O O Hf O Hf Hf O O O O O Hf Hf Hf O O O Hf Hf O O Hf O Hf O O O Hf O Hf O O O O Hf O Hf O O O O O Sr Sr Lu O O Sr Sr O O Lu Sr Sr O", "tags": "01101111001111000100001000001101110101111011110100001100111001111000101021211221222121121211111111222211122221221211122112212211122222112112221111111111111111111", "positions_angstrom": [[9.99, 1.163, 5.337], [6.752, 1.116, 10.846], [5.426, 9.508, 10.394], [6.334, 0.602, 7.127], [10.237, 8.262, 9.343], [7.137, 5.198, 12.299], [7.022, 3.625, 11.717], [10.411, 8.857, 11.894], [8.33, 4.993, 7.83], [7.31, 4.896, 9.094], [0.099, 1.932, 9.316], [4.304, 8.563, 9.772], [8.18, 9.45, 10.518], [0.233, 3.146, 10.374], [10.016, 8.405, 7.718], [2.273, 7.023, 6.947], [2.165, 5.665, 6.049], [7.271, 6.578, 11.446], [5.89, 4.426, 8.413], [10.462, 2.546, 6.126], [2.137, 4.033, 8.118], [7.879, 7.685, 5.904], [3.972, 4.247, 11.627], [8.198, 4.75, 6.213], [9.816, 9.944, 7.217], [5.176, 10.099, 6.575], [4.969, 8.501, 6.797], [7.59, 0.715, 6.108], [5.804, 8.685, 13.342], [6.948, 6.273, 9.878], [8.616, 7.689, 7.341], [5.37, 3.391, 11.775], [0.986, 4.114, 11.464], [9.391, 8.437, 10.766], [2.608, 6.528, 8.472], [7.653, 3.771, 10.202], [9.007, 10.452, 5.892], [3.359, 5.85, 15.058], [3.834, 4.692, 10.071], [7.814, 0.369, 9.842], [2.202, 10.257, 11.913], [3.49, 7.952, 6.352], [3.421, 6.594, 13.651], [8.831, 7.027, 11.372], [9.198, 1.167, 9.657], [5.463, 10.248, 12.77], [8.546, 9.016, 5.14], [0.102, 4.446, 12.728], [6.987, 0.029, 8.492], [0.841, 7.789, 6.996], [8.214, 6.169, 5.37], [1.482, 3.083, 5.765], [3.795, 7.453, 10.762], [5.368, 0.342, 11.249], [6.249, 7.796, 6.059], [5.566, 3.624, 7.014], [2.502, 5.14, 9.284], [6.43, 7.719, 12.174], [1.46, 1.085, 9.62], [2.477, 4.132, 6.534], [10.492, 2.224, 7.709], [7.905, 2.73, 12.667], [4.043, 1.169, 10.76], [2.948, 9.534, 9.558], [4.425, 7.915, 13.8], [5.664, 2.043, 7.327], [4.088, 3.887, 6.386], [4.992, 8.235, 8.386], [2.62, 0.379, 10.499], [6.736, 4.058, 5.966], [1.373, 5.397, 10.451], [9.41, 3.754, 5.783], [3.573, 0.978, 21.73], [1.482, 0.764, 19.004], [2.16, 6.234, 22.215], [9.944, 1.825, 14.978], [9.885, 4.127, 16.296], [8.781, 2.736, 23.694], [8.783, 9.732, 23.696], [1.361, 1.498, 17.11], [1.045, 0.985, 21.93], [6.296, 4.486, 21.93], [0.724, 9.735, 23.742], [6.178, 6.584, 18.505], [10.077, 0.984, 23.322], [10.069, 3.516, 18.853], [2.656, 9.762, 17.843], [2.162, 9.734, 22.215], [7.517, 6.31, 20.14], [8.782, 6.236, 23.697], [10.018, 0.967, 18.929], [8.529, 4.524, 19.614], [5.99, 1.353, 18.561], [7.515, 2.808, 20.117], [10.009, 5.994, 19.314], [2.197, 9.734, 20.188], [3.154, 8.089, 19.468], [6.168, 2.304, 16.705], [8.825, 7.979, 21.737], [3.531, 9.732, 23.688], [8.825, 0.98, 21.739], [0.723, 2.735, 23.743], [9.023, 5.892, 16.727], [7.84, 9.609, 19.945], [3.698, 5.406, 17.044], [6.297, 0.987, 21.929], [3.572, 4.482, 21.732], [1.044, 4.484, 21.927], [4.825, 7.984, 23.317], [0.074, 8.794, 18.585], [7.413, 9.735, 22.222], [2.16, 2.735, 22.214], [2.062, 4.517, 17.727], [5.971, 2.735, 23.743], [7.26, 3.156, 15.234], [2.785, 7.257, 17.584], [7.535, 4.854, 17.911], [4.824, 0.983, 23.315], [10.077, 4.484, 23.321], [10.016, 2.266, 17.023], [2.082, 2.65, 19.93], [1.046, 7.984, 21.929], [6.298, 7.986, 21.932], [1.232, 4.604, 19.413], [4.825, 4.484, 23.316], [5.972, 6.234, 23.744], [5.473, 6.658, 16.654], [7.923, 0.985, 19.256], [5.068, 8.206, 19.017], [7.412, 2.736, 22.222], [3.53, 2.732, 23.685], [3.532, 6.236, 23.686], [0.725, 6.233, 23.741], [10.077, 7.984, 23.321], [2.015, 7.079, 13.056], [9.067, 7.939, 19.526], [3.574, 7.98, 21.73], [8.15, 1.476, 17.254], [8.056, 7.498, 17.842], [8.822, 4.483, 21.739], [7.412, 6.235, 22.224], [5.971, 9.737, 23.743], [1.233, 8.461, 16.985], [0.986, 9.26, 15.223], [0.136, 6.905, 16.335], [2.504, 3.526, 11.923], [8.443, 5.865, 14.864], [4.71, 5.312, 18.874], [7.58, 0.791, 14.276], [6.045, 5.214, 14.763], [1.876, 8.201, 11.303], [2.189, 6.314, 20.097], [6.806, 8.916, 14.54], [10.246, 7.439, 13.99], [1.655, 0.869, 14.641], [5.533, 0.855, 15.657], [4.176, 5.469, 12.686], [9.152, 3.75, 14.248], [4.714, 3.053, 19.852], [5.03, 9.23, 16.676], [4.777, 3.742, 16.584]]}, "run_times": ["melt and quench of 2 cells with the learned potential PET-MAD, 64 runs (161 atoms): 2,335 to 5,266 s each on 4 vCPUs (AMD EPYC, Intel Xeon).", "r²SCAN relaxation, 128 runs (161 atoms): 110 to 1,275 s each on 16 vCPUs (AMD EPYC, Intel Xeon).", "HSE06 single point, 4 runs (161 atoms): 382 to 676 s each on 16 vCPUs (AMD EPYC)."]}